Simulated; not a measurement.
{"property": "binding of a point defect to a dislocation", "host": "AlSb", "host_structure": "zinc-blende", "dislocation": "30° Shockley partial", "burgers_vector": "1/6⟨112⟩, 2.52 Å long", "line": "⟨110⟩", "glide_plane": "{111}", "core": "Al core", "form": "glide set, with its core atoms paired along the line", "defect": "As in place of Al", "series": ["Substitutes for Al, and its vacancy, at the 30° Shockley partial (Al core) in AlSb, by defect", "As in place of Al at the dislocations of AlSb, by dislocation"], "definition": "The defect's energy in the perfect crystal less that at its best place found at the core, each over the same cell without it, so that a positive value means attraction. The defect is defined by the atoms added and removed, and may take any shape. The main value has the Fermi level at the middle of each method's own gap, and on each side the charge that HSE06 makes stable there, among those found. The cores' own bands keep their filling. The guest has left its site and is bonded to Al, as when it changes places with a neighbour, both at the core and in the perfect crystal. No start had the guest and that neighbour far apart, which may be lower still.", "cell": "A periodic cell of 576 atoms, 17.5 Å long along the line, has two straight dislocations of opposite sign, joined by a ribbon of intrinsic stacking fault. Each lies 21 Å from the nearest other, and the cell was strained to cancel its mean stress, except along the line. The two cores are chemically unlike, and can carry opposite charges, which shifts each one's electrostatic potential. One dislocation takes the defect.", "method": "Plane-wave PAW DFT in our DFT code, at 0 K, with no vibrations or spin–orbit coupling. Every run has a cutoff of 330 eV (the middle of its fade, and below the program's default for many elements), with our DFT code's larger frozen core for Sb, and Gaussian smearing of 0.01 eV. r²SCAN relaxed the structures, at its own lattice. The values in HSE06 and a dielectric-dependent r²SCAN hybrid (9.7% exact exchange, which is 1/ε∞ in r²SCAN) are single points on those. Each supercell's energy follows our DFT code's search for lower electronic states, magnetic ones included. The reference is a perfect supercell of 576 atoms with the same length along the line. Forces are under 0.02 eV/Å, at the k-point (¼, ¼, ¼). Charged cells have Kumagai and Oba's correction, with r²SCAN's static permittivity (a mean of 11.6), and the two cells are aligned by the potential at the atoms farthest from the cores. A charge counts only where our own test finds its carriers bound to the defect, and not spread through the cell or along a core. A carrier that only a hybrid's own relaxation would trap is missed.", "search": "At the core the learned potential PET-MAD made 62 relaxations, from unlike sites and from random leaps. At each charge of the main search another learned potential relaxed 42 starts. DFT relaxed 27 structures: the lowest of those and some sites picked for their strain or bonding, and at other charges its own lowest and some with a bond opened, and some in which the guest had changed places with a neighbour, on selected bonds only. The perfect crystal was searched likewise, with 27 in DFT.", "known_errors": "This kind of calculation missed its small check against measurements. In Si, r²SCAN binds neutral O 44% and neutral B 90% more strongly than measured, and neutral Au 53% more weakly, though measurements average over sites. A weaker check of sites, mostly against images of nitride alloys, passed with 9 of 10: in eight cases in GaN, AlN and diamond (four from one experiment) r²SCAN puts the solute on the observed side of the core, as its size alone would, and in GaN it picks the dislocation that gathers more Al, but not the one that gathers more Mg. Binding energies in other hosts, and the charge levels, are unchecked. In 15 repeats, a cell with 1.8 times the atoms changed r²SCAN's binding by 0.025 eV (3%) on average, and by up to 0.08 eV (20%) for a charged dopant in GaAs. In 5, a longer line changed it by 0.016 eV (1%) on average. In 29 random cases, two searches from different seeds, one twice as wide and neither with exchanges of atoms, gave main values within 0.05 eV in 25. For a vacancy and an interstitial in SiC they differed by 0.6 and 0.7 eV (19 and 66%). In 6 cases the energy at some charge differed by over 0.1 eV, so the other charges and the levels are less sure. On 67 bindings in 14 semiconductors, r²SCAN in VASP differed by 0.024 eV (2%) on average, and at most by 0.18 eV (43%), for Cu in InP. That leaves out five in which VASP ended in another spin state, and those in which it gave no value. In 58 tests of r²SCAN, PBEsol and RPBE on small cells, these settings gave forces within 0.5% of those at 600 eV with the default cores.", "doubts": ["A charged defect's binding here includes the electrostatic potential of a charged line, which depends on the distance to the other core, and in a real crystal on its screening."], "charge": {"at_the_core": 1, "in_the_perfect_crystal": 0}, "binding_energy_eV": {"r²SCAN": 0.9, "HSE06": 0.98, "dielectric-dependent r²SCAN hybrid": 0.99}, "agreement": "All find attraction. They span 0.09 eV, or 9% of their mean size.", "by_charge": {"+2": {"r²SCAN at the core": "3 Al + 1 Sb at 2.52–2.67 Å, 0.0 μB", "r²SCAN in the perfect crystal": "3 Al + 1 Sb at 2.56–2.70 Å, 0.0 μB", "binding_eV": {"r²SCAN": 1.6, "HSE06": 1.61}}, "+1": {"r²SCAN at the core": "3 Al + 1 Sb at 2.49–2.70 Å, 1.0 μB", "r²SCAN in the perfect crystal": "3 Al + 1 Sb at 2.50–2.84 Å, 1.0 μB", "binding_eV": {"r²SCAN": 1.13, "HSE06": 1.14}}, "0": {"r²SCAN at the core": "3 Al at 2.39–2.49 Å, 0.0 μB", "r²SCAN in the perfect crystal": "3 Al + 1 Sb at 2.45–2.94 Å, 0.0 μB", "binding_eV": {"r²SCAN": 0.86, "HSE06": 0.91}}, "−1": {"r²SCAN at the core": "not calculated", "r²SCAN in the perfect crystal": "3 Al + 1 Sb at 2.43–2.86 Å, 1.0 μB"}, "−2": {"r²SCAN at the core": "changes the other dislocation's bonds, probably by passing carriers to it", "r²SCAN in the perfect crystal": "3 Al + 1 Sb at 2.41–2.93 Å, 0.0 μB"}}, "charge_levels": {"about": "Transitions between the charges that count, in eV above the perfect crystal's valence edge, so with no shallow, hydrogen-like ones. HSE06 has only the charges that r²SCAN makes stable, or nearly so, in or near its gap, at the core or in the crystal. The core's are given only within the window in which the clean core stays neutral, as judged by the clean array's bands and by opening a bond to trap two carriers.", "r²SCAN": {"crystal's_gap": 1.52, "in_the_perfect_crystal": {"+2/+1": 0.12, "+1/0": 0.53, "0/−2": 1.43}, "window": [0.14, 1.0], "at_the_core": {"+2/+1": 0.59, "+1/0": 0.81}, "binding_eV_with_the_Fermi_level_at_the_window's_ends": [1.58, 0.86]}, "HSE06": {"crystal's_gap": 1.79, "in_the_perfect_crystal": {"+2/+1": 0.35, "+1/0": 0.73, "0/−2": 1.63}, "window": [0.28, 1.35], "at_the_core": {"+2/+1": 0.82, "+1/0": 0.96}, "binding_eV_with_the_Fermi_level_at_the_window's_ends": [1.61, 0.91]}}, "by_place": {"about": "r²SCAN's binding at each unlike place that it relaxed, with the charge 0 there and in the perfect crystal. It leaves out 1 where the defect didn't hold that charge or the other dislocation changed, which may be lower. In the crystal the guest has changed places with a neighbour, so a place where it has kept its site is omitted, unless that is the best. Where the guest has left its site, x and y are its own, and the volume is that site's.", "columns": ["x from the core's middle (Å)", "y", "the clean site's volume (% over the crystal's)", "nearest atoms", "binding (eV)"], "rows": [[2.6, -0.6, -2.9, "3 Al at 2.39–2.49 Å", 0.86], [-2.4, -0.6, -3.7, "3 Al at 2.39–2.49 Å", 0.84], [-2.6, -0.7, -2.9, "3 Al + 1 Sb at 2.46–2.65 Å", 0.75], [0.0, 3.4, -2.9, "3 Al + 1 Sb at 2.46–2.77 Å", 0.71], [0.2, 3.0, -1.5, "3 Al + 1 Sb at 2.45–2.78 Å", 0.03]]}, "structures_in_r²SCAN": {"about": "Of the main states. Atoms are given in Å from the guest, with z along the line, and at the core y normal to {111}. The crystal's nearest neighbours are 2.68 Å apart. A Löwdin charge depends on its basis, and suits only a comparison of the two places.", "clean_core": {"period_ang": 8.74, "in_8.74_ang_of_line": {"rings_of_3_4_5_or_7_atoms": {"5": 3}, "atoms_without_their_four_usual_neighbours": {"Al bonded to 1 Al and 3 Sb": 2}}, "shortest_and_longest_bonds_ang": {"Al–Sb": [2.63, 2.77], "Al–Al": [2.62, 2.62]}, "least_and_greatest_bond_angle_deg": [86, 129]}, "at_the_core": {"ang_from_the_core's_middle": 3.3, "side": "the extra half-plane's (compressed)", "clean_site's_Voronoi_volume_percent_over_the_crystal's": -2.9, "clean_site's_neighbours": {"Al": 1, "Sb": 3}, "electron's_potential_energy_at_the_clean_site_over_the_far_atoms'_eV": 0.76, "nearest_atoms": "3 Al + 1 Sb at 2.49–2.70 Å", "ang_off_its_site": 2.86, "host_atoms_that_moved_over_0.3_bonds": 1, "Lowdin_charge_e": -0.22, "moment_added_to_the_cell_muB": 1.0, "guest's_Hirshfeld_moment_muB": 0.08, "charge_correction_eV": 0.05, "shape": "The guest has left its site and is bonded to Al, as when it changes places with a neighbour. The clean site is the one that it has left.", "atoms": ["As 0.00 0.00 0.00", "Al -1.12 0.57 -2.15", "Al -1.15 0.73 2.10", "Al 2.43 0.57 -0.24", "Sb 0.05 -2.60 0.72", "Sb -1.16 3.24 -2.22", "Sb 2.57 3.24 -0.21", "Sb -3.61 -0.33 -2.03", "Sb -1.20 3.36 2.13", "Sb 3.74 -0.38 1.86", "Sb 0.08 -0.17 4.26", "Sb -3.60 -0.34 2.32", "Sb 0.10 -0.25 -4.41", "Al 0.03 -2.70 3.53", "Sb 3.73 -0.34 -2.45", "Sb -2.41 -3.93 0.32", "Sb 2.44 -3.99 -0.60", "Al 1.34 4.14 2.00"]}, "in_the_perfect_crystal": {"nearest_atoms": "3 Al + 1 Sb at 2.45–2.94 Å", "ang_off_its_site": 3.13, "host_atoms_that_moved_over_0.3_bonds": 1, "Lowdin_charge_e": -0.35, "moment_added_to_the_cell_muB": 0.0, "relaxation_volume_from_the_cell's_pressure_ang3": 5.6, "shape": "The guest has left its site and is bonded to Al, as when it changes places with a neighbour.", "atoms": ["As 0.00 0.00 0.00", "Al 2.24 0.96 0.26", "Al -0.16 -2.43 0.26", "Al -1.36 0.96 -1.79", "Sb -1.41 1.00 2.38", "Sb -0.21 0.15 -4.05", "Sb 1.06 -3.45 -1.87", "Sb 3.61 0.15 -1.87", "Sb 3.51 0.16 2.49", "Sb 1.02 -3.36 2.50", "Sb 2.26 3.66 0.36", "Sb -2.70 -3.35 0.36", "Sb -1.47 3.66 -1.78", "Sb -3.94 0.16 -1.78", "Al 3.57 -2.53 -1.85", "Al -0.21 -2.53 -4.03", "Al 2.31 1.04 -4.03"]}}, "run_times": ["r²SCAN relaxation of the host alone in the dipole's cell, with a search for lower electronic states, in our DFT code (576 atoms): 37 s on one H100.", "a search of a defect's sites and shapes, with the learned potential PET-MAD, 2 runs (576 atoms): 225 to 228 s each on 16 vCPUs (AMD EPYC).", "r²SCAN relaxation of the defect in the dipole's cell, with a search for lower electronic states, in our DFT code, 27 runs (576 atoms): 38 to 248 s each on one H100.", "relaxations with a learned potential, and not DFT, 9 runs (576 atoms): 4 to 7 s each on one shared H100.", "r²SCAN relaxation of the host after the guest has left, in the dipole's cell, with a search for lower electronic states, in our DFT code, 3 runs (576 atoms): 36 to 50 s each on one H100.", "HSE06 single point of the defect in the dipole's cell, with a search for lower electronic states, in our DFT code, 3 runs (576 atoms): 73 to 83 s each on one H100.", "HSE06 single point of the host alone in the dipole's cell, with a search for lower electronic states, in our DFT code (576 atoms): 66 s on one H100.", "r²SCAN relaxation of carriers that the clean core traps, in the dipole's cell, with a search for lower electronic states, in our DFT code, 2 runs (576 atoms): 34 to 206 s each on one H100.", "HSE06 single point of carriers that the clean core traps, in the dipole's cell, with a search for lower electronic states, in our DFT code (576 atoms): 61 s on one H100.", "dielectric-dependent r²SCAN hybrid single point of the defect in the dipole's cell, with a search for lower electronic states, in our DFT code (576 atoms): 109 s on one H100.", "dielectric-dependent r²SCAN hybrid single point of the host alone in the dipole's cell, with a search for lower electronic states, in our DFT code (576 atoms): 89 s on one H100.", "r²SCAN relaxation of the host alone in the perfect supercell, with a search for lower electronic states, in our DFT code (576 atoms): 31 s on one H100.", "r²SCAN relaxation of the defect in the perfect supercell, with a search for lower electronic states, in our DFT code, 27 runs (576 atoms): 37 to 147 s each on one H100.", "HSE06 single point of the defect in the perfect supercell, with a search for lower electronic states, in our DFT code, 5 runs (576 atoms): 72 to 81 s each on one H100.", "HSE06 single point of the host alone in the perfect supercell, with a search for lower electronic states, in our DFT code (576 atoms): 67 s on one H100.", "dielectric-dependent r²SCAN hybrid single point of the defect in the perfect supercell, with a search for lower electronic states, in our DFT code (576 atoms): 106 s on one H100.", "dielectric-dependent r²SCAN hybrid single point of the host alone in the perfect supercell, with a search for lower electronic states, in our DFT code (576 atoms): 93 s on one H100."]}